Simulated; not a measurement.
{"formula": "BN", "space_group": "P6_3/mmc", "property": "point defect", "of": {"defect": "Al on B's site"}, "method": {"name": "r²SCAN+rVV10 supercell at one k-point, searched from several starting structures in PBEsol, corrected for its size, and set against HSE06's band edges", "program": "VASP 6.6.1, with our DFT code for the band edges and the permittivity, and pydefect 0.10.1 for the correction", "known_error": "This sort of defect wasn't checked systematically, but donors' levels deeper than 0.1 eV were 0.4 eV from measured ones on average, and anion vacancies' 0.6 eV; formation energies were 0.5 eV off for Schottky and Frenkel pairs, nearly all in halides, and a like calculation of neutral oxygen vacancies was 0.8 eV off."}, "notes": ["Charges from +2 to −2 were calculated, in a supercell of 80 atoms whose images lie 9.6 Å apart. There, at one mean-value k-point, away from Γ, VASP relaxed seven defect structures with PBEsol, and then, with r²SCAN+rVV10, the best at each charge that the defect held. A relaxation stops, often at its first step in the second functional, once it is predicted to gain under 4 meV more in the first or 8 meV in the second, and that gain is counted. One that runs out of steps may have up to 50 meV left. The size correction (after Kumagai and Oba) uses a static permittivity of 2.6 to 6.0 by axis.", "An electron that might trap itself beside it wasn't sought.", "The remaining notes are on the crystal's structure and ground state.", "The gap in r²SCAN+rVV10 is typically 20 to 30% too narrow, by our tests."], "caution": "Some of these results are doubtful; see the notes after them.", "structure": {"cell": {"a": 2.499, "c": 7.006}, "sites": [["B", "2c", "1/3", "2/3", 0.25], ["N", "2b", 0, 0, 0.25]], "relaxed_in": "r²SCAN+rVV10", "starting_structure": "a calculated one from the Materials Project"}, "values": {"stable_charges": null, "transition_levels": null, "formation_energy_with_fermi_level_at_valence_band_top_eV": null, "formation_energy_with_fermi_level_in_mid_gap_eV": null}, "ground_state": {"method": "r²SCAN+rVV10", "program": "our DFT code", "energy_above_hull_meV_per_atom": 14, "magnetic_order": "none"}, "notes_on_the_results": {"notes": ["The band edges are HSE06's, by our DFT code, 4.8 eV apart. Aligned by the mean electrostatic potential, HSE06's valence-band top lies 0.51 eV below r²SCAN+rVV10's, and its conduction-band bottom 0.26 eV above r²SCAN+rVV10's, whose gap is 3.99 eV with the supercell's settings. Unless it is said below, a deep level stays put while those edges move, so its depth changes by that edge's shift.", "The defect's levels aren't settled, since at a charge of +2, 0 and −2 the whole cell rearranged. Started from the same rearrangement, the perfect supercell falls by 0.59 eV in PBEsol, so at the search's rough settings the crystal itself isn't stable.", "These further numbers aren't settled. States at a charge of 0 and −2 aren't counted, since the whole cell rearranged. If they are counted, then by r²SCAN+rVV10's own states, at 0 and −2, (0/−2) lies 0.16 eV below the conduction-band bottom. A rearranged cell's energy may include the 0.59 eV that the perfect supercell gains too. The formation energy in mid-gap is then 2.07 eV, under the conditions of growth that favour the defect most.", "The remaining notes are on the crystal's structure and ground state.", "The crystal lies 14 meV per atom above another structure of this formula, a measured one (COD 9008997) in space group P6_3/mmc too but with its atoms arranged differently."]}, "run_times": {"this_property": ["Our DFT code, r²SCAN single point, 2 runs (4 atoms): 4 s (324 k-points) and 4 s (1,350 k-points) on 4 vCPUs (AMD EPYC).", "Our DFT code, r²SCAN single point with band energies, 4 runs (4 atoms): from 4 s (324 k-points, bands at 154 k-points) to 4 s (576 k-points, bands at 4 k-points) on 4 vCPUs (AMD EPYC), summing to 16 s.", "Our DFT code, HSE06 single point with band energies (4 atoms, 192 k-points, bands at 3 k-points): 6 s on 16 vCPUs (AMD EPYC).", "Our DFT code, r²SCAN DFPT Γ-point phonons, permittivity and Born charges with their ground state (4 atoms, 324 k-points, 324-point k-mesh for the density and further k-points of its own for the field's response): 9 s on 4 vCPUs (AMD EPYC).", "pydefect, finite-size charge corrections, 7 runs: 2 s each on 4 vCPUs (AMD EPYC), summing to 14 s.", "Its runs, timed or not, include those on the perfect crystal, and any on an element, but not those behind its hull of competing phases."]}}